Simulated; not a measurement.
{"formula": "KLuW2O8", "space_group": "C2/c", "property": "the optical frequencies, with the atoms that move in each", "method": {"name": "lattice dynamics at Γ, starting from the crystal as relaxed in r²SCAN", "program": "our DFT code", "run_in": "r²SCAN", "as_run": ["Our DFT code calculated the vibrations at Γ by perturbation theory in r²SCAN, for the relaxed crystal."], "in_general": "The harmonic frequencies at the zone centre of the primitive cell are calculated in the ground state's own method and magnetic order, for a metal or an insulator. They leave out the longitudinal shift, anharmonicity and the rest of the zone, so they can't show that a crystal is stable. Against 15 or more crystals' measurements, r²SCAN's and HSE06's highest frequency was typically 2 or 3% off, more if soft. Our DFT code gives the force constants, or VASP the forces on displaced atoms, from which our own scripts take them. The scripts impose the crystal's symmetry and the acoustic sum rule, and find the modes."}, "notes": ["Our DFT code calculated the vibrations at Γ by perturbation theory in r²SCAN, for the relaxed crystal."], "values": {"lowest_optical_vibration_at_Γ_in_cm⁻¹": 62, "highest_vibration_at_Γ_without_the_longitudinal_shift_in_cm⁻¹": 941}, "structure": {"cell": {"a": 10.631, "b": 10.242, "c": 7.49, "beta": 130.85}, "sites": [["K", "4e", 0, 0.201, 0.25], ["Lu", "4e", 0, 0.773, 0.25], ["W", "8f", 0.1978, 0.4994, 0.2353], ["O", "8f", 0.0219, 0.3903, 0.967], ["O", "8f", 0.1258, 0.0849, 0.6893], ["O", "8f", 0.1919, 0.4238, 0.4447], ["O", "8f", 0.2202, 0.1573, 0.1209]], "relaxed_in": "r²SCAN", "starting_structure": "a measured one from the Crystallography Open Database"}, "notes_on_the_results": {"notes": ["Optical vibrations at Γ in cm⁻¹, each with the element that has the largest share of its kinetic energy: 62 (57% Lu), 88 (80% W), 97 (48% Lu), 101 (50% W), 103 (45% W), 109 (59% Lu), 111 (50% W), 112 (55% Lu), 114 (84% K), 120 (55% W), 129 (81% K), 129 (47% K), 143 (70% K), 146 (70% W), 156 (48% K), 157 (70% K), 162 (88% O), 169 (68% W), 171 (82% O), 180 (77% O), 187 (45% W), 196 (45% W), 207 (93% O), 220 (45% W), 223 (50% O), 236 (89% O), 236 (94% O), 260 (62% O), 265 (86% O), 283 (81% O), 285 (91% O), 290 (99% O), 299 (97% O), 300 (95% O), 304 (98% O), 318 (90% O), 327 (95% O), 344 (94% O), 348 (95% O), 351 (87% O), 368 (88% O), 372 (94% O), 380 (94% O), 397 (94% O), 407 (88% O), 420 (96% O), 427 (96% O), 436 (98% O), 440 (98% O), 453 (99% O), 462 (88% O), 526 (100% O), 529 (100% O), 599 (91% O), 617 (91% O), 673 (98% O), 678 (98% O), 728 (95% O), 751 (95% O), 759 (93% O), 773 (93% O), 776 (92% O), 778 (92% O), 808 (91% O), 837 (93% O), 882 (99% O), 912 (97% O), 927 (98% O), 941 (97% O). In a polar crystal these are the transverse frequencies.", "Each element's frequency in cm⁻¹, if one of its atoms moved in every primitive cell, all in step, with the other atoms held, as a root mean square over sites and directions: K 135, Lu 138, W 269 and O 522. The root mean square of all the frequencies at Γ, with the three acoustic ones as zero, is 444 cm⁻¹."]}, "run_times": {"this_calculation": ["Our DFT code, r²SCAN DFPT Γ-point phonons with their ground state (24 atoms, 3×3×3 k-mesh): 41 s on 16 vCPUs (Intel Xeon)."]}}